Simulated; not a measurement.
{"formula": "La5PtSb2", "space_group": "Pbam", "property": "relaxed structure and formation energy", "method": {"name": "r²SCAN+rVV10", "program": "dft"}, "notes": ["A learned potential took the relaxation's first steps, and DFT finished it. No distortion of lower symmetry was looked for, except any that an order of spins or orbitals brings, so the crystal may be unstable against one.", "The values with spin–orbit coupling rest on a further run, with no atom moved. All the others leave it out.", "The hull is built from a list of measured and predicted phases of these elements, in the same method. Most of those were relaxed by a learned potential and then loosely by DFT, which in a few left the potential's cell as it was.", "In our tests the cohesive energies of 22 transition metals missed by 0.4 eV per atom on average, and a compound carries its elements' errors in proportion.", "The states at the Fermi level are averaged over about 0.1 eV.", "A label such as La1 counts that element's sites, in the structure's order.", "The formation energy is relative to double hcp La, fcc Pt and rhombohedral Sb."], "values": {"formation_energy_eV_per_atom": -1.135, "energy_above_hull_meV_per_atom": 6, "cohesive_energy_eV_per_atom": 5.24, "band_gap_eV": 0.0, "states_at_fermi_level_per_eV_per_atom": 0.7, "unenhanced_sommerfeld_coefficient_mJ_per_K2_per_mol_of_atoms": 1.66, "density_g_per_cm3": 7.45, "volume_Å3_per_atom": 31.58, "magnetic_order": "none", "formation_energy_with_spin_orbit_eV_per_atom": -1.132, "band_gap_with_spin_orbit_eV": 0.0, "states_at_fermi_level_with_spin_orbit_per_eV_per_atom": 0.72, "dimensions_of_bonding": 3, "is_polar": false, "nearest_neighbours_Å": {"La–Pt": 2.89, "La–Sb": 3.31}, "neighbours": {"La1": "4 Sb at 3.31 Å and 8 La (4 at 3.58, 2 at 3.95 and 2 at 4.00 Å)", "La2": "1 Pt at 2.89 Å, 4 Sb at 3.36 Å and 8 La at 3.95 to 4.19 Å", "La3": "2 Pt at 2.96 Å (105° apart), 3 Sb (2 at 3.52 and 1 at 3.58 Å) and 9 La (3 at 3.58 to 3.60 and 6 at 4.04 to 4.19 Å)", "Pt": "6 La (2 at 2.89 and 4 at 2.96 Å) [octahedron, angles 75 to 105°]", "Sb": "9 La at 3.31 to 3.58 Å"}, "lowest_mixture_of_other_formulas": [{"formula": "La2Sb", "space_group": "I4/mmm", "share_of_atoms": 0.75, "formation_energy_eV_per_atom": -1.091, "structure_is_from": "the Materials Project"}, {"formula": "LaPt", "space_group": "Cmcm", "share_of_atoms": 0.25, "formation_energy_eV_per_atom": -1.237, "structure_is_from": "the Materials Project"}], "energy_above_that_mixture_meV_per_atom": -7}, "structure": {"cell": {"a": 8.366, "b": 12.817, "c": 4.713}, "sites": [["La", "2a", 0, 0, 0], ["La", "4g", 0.1408, 0.2943, 0], ["La", "4h", 0.1925, 0.5626, 0.5], ["Pt", "2c", 0, 0.5, 0], ["Sb", "4h", 0.078, 0.8265, 0.5]], "relaxed_in": "r²SCAN+rVV10", "before_relaxation": {"source": "a calculated one from the Alexandria database", "space_group": "Pbam", "cell": {"a": 8.421, "b": 12.855, "c": 4.724}, "sites": [["La", "2a", 0, 0, 0], ["La", "4g", 0.1431, 0.2943, 0], ["La", "4h", 0.1929, 0.5634, 0.5], ["Pt", "2c", 0, 0.5, 0], ["Sb", "4h", 0.0768, 0.8267, 0.5]]}}, "notes_on_the_results": {"notes": ["The crystal lies 6 meV per atom above another structure of this formula, one built by analogy with a form of La₅RuSb₂, in space group Pnma. That structure has a formation energy of −1.140 eV per atom and 31.3 Å³ per atom, and is listed with 32 atoms in its primitive cell. On its own mesh of k-points, that structure's gap is zero in r²SCAN+rVV10.", "The relaxed crystal is itself among the listed phases, one from Alexandria.", "No lower state came from starting with parallel or opposed spins."], "on_the_method": {"known_error": "On compounds with a large volume per atom in our tests, it missed measured formation enthalpies by 0.06 eV per atom and volumes by 1.7% on average. Its competing phases and elements may have used any of our builds. Put on one zero, their energies agreed within 0.13 meV per atom in nine of ten, but about one magnetic run in fifty ended in another state."}}, "run_times": {"relaxation_and_ground_state": ["The learned potential PET-MAD, first guess at the structure, which DFT may not use (16 atoms): 12 s on 4 vCPUs (Intel Xeon).", "r²SCAN+rVV10 single point, 3 runs (16 atoms): from 19 s (60 k-points, light settings) to 49 s (24 k-points, spin-polarised) on 4 vCPUs (AMD EPYC), summing to 92 s.", "r²SCAN+rVV10 single point, 9 runs: from 12 s (16 atoms, 80 k-points, light settings) to 6.1 min (32 atoms, 40 k-points, spin-polarised, light settings) on 16 vCPUs (AMD EPYC), summing to 9.3 min.", "r²SCAN+rVV10 relaxation (16 atoms, 72 k-points, 5 steps): 23 s on 16 vCPUs (AMD EPYC).", "r²SCAN+rVV10 single point with band energies (16 atoms, 135 k-points, bands at 108 k-points): 41 s on 16 vCPUs (AMD EPYC).", "r²SCAN+rVV10 single point with density of states (16 atoms, 54 k-points, 432-point k-mesh for the density of states): 22 s on 16 vCPUs (AMD EPYC).", "r²SCAN+rVV10+SOC single point with density of states (16 atoms, 54 k-points, 432-point k-mesh for the density of states): 2.1 min on 16 vCPUs (AMD EPYC).", "Together these used 3.5 vCPU-hours."]}}